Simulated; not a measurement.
{"step": "CF* → C* + F*", "covered_by": "CN*, 4 in the cell, or 3.9 a nm²", "face": "Ru(0001)", "about": "Part of a network of reactions for the thermal atomic layer deposition of Ru on itself. The slab was cut from the crystal at rev-vdW-DF2's lattice (a = 2.711, c = 4.276 Å), and is 6.4 Å thick, with its lowest 50% of atoms held. In rev-vdW-DF2's tests of this slab with Cl, CO and an adatom, a finer k-mesh than the energies' moved an energy of adsorption by up to 0.01 eV (0.5%), a wider cell (where the site was the same) by 0.01 eV (0.6%), and more held layers by 0.07 eV (3.3%), where the percentages are of those energies' mean size.", "method": "Plane-wave PAW DFT in our DFT code. rev-vdW-DF2 made the structures and vibrations, from starts that learned potentials proposed, and r²SCAN+rVV10, optB88-vdW and RPBE are single points on those structures. optB88-vdW is close kin to rev-vdW-DF2, so their agreement shows little. RPBE has no dispersion, so it binds large fragments too weakly, to the slab and to each other. A star marks what is adsorbed. Energies are electronic, with no zero-point energy unless they say so. PET-MAD ran with D3 dispersion. The slab is Ru64, with its lowest 32 atoms held, in a cell of 1.02 nm² by 22.5 Å, with a dipole correction. Its k-mesh is 2×2 shifted for structures and 3×3 shifted for energies, which are extrapolated from a Gaussian smearing of 0.2 eV. Each energy had a search for lower electronic states. rev-vdW-DF2's also tested for a magnet, and the other methods have spin only where it found one. In a bond or a structure the slab's atoms are marked (s) and the layer's (l), and z is from the slab's highest atom under the layer alone. Atoms count as bonded within 1.22 times the sum of their covalent radii plus 0.1 Å, and hollows of different stacking aren't told apart. Wavenumbers are with the slab held still, so by the reduced mass the stretch of a bond to one of its atoms is too low, by up to about half where that atom is much the lighter. The layer is held still too, so the stretch of a heavy atom's bond to one of its light atoms can be several times too low. The layer's copies are spectators, and whatever the equation names is added to them. Every structure has that same count, which stay whole on the slab but are arranged anew, and its energy is taken against the layer alone, as its own search arranged it, which needn't be the lowest way. What is added can squeeze the spectators into the rest of a small cell, which can cost more than on a wide face at this coverage. Only a metal atom that is added, bare or in a complex, may bond to spectators, and not if one of its ligands is their like. Any other bond to one counts as another species, and so as another step. Whether such a layer would form, or last at a process's temperature, isn't tested here. Each reactant and product is at its lowest found, in a cell of its own with the whole layer.", "the_layer_alone_in_rev-vdW-DF2": {"copies_by_their_bonds": {"C to 3 Ru; N to 2 Ru": 4}}, "search": "The learned potential PET-MAD began 18 scans and 40 guesses with the bonds half made, tried tops in 64 further arrangements of the spectators, and refined the lowest. DFT tried 3 of its lowest paths, and a lower one may exist. Moves between sites, of the spectators too, are taken to be faster than the step.", "known_errors": ["Against 15 barriers of small molecules on Ru, Rh, Ir and NiAl, derived from measurements (three are those of functionals that match molecular beams, one of them RPBE), the mean absolute error was 0.41 eV (46% of the mean size) in rev-vdW-DF2, 0.50 (55%) in r²SCAN+rVV10, 0.35 (39%) in optB88-vdW and 0.16 (18%) in RPBE. On average rev-vdW-DF2 put the 7 from the gas 0.56 eV (77%) too low, the 5 splittings on the surface 0.29 eV (31%) too low and the 3 recombinations 0.28 eV (22%) too high. In rev-vdW-DF2, 29 differences between them of over 0.2 eV (0.87 on average) were 58% off, and 86% had the right sign. So rev-vdW-DF2 missed our pass mark (0.2 eV and 25%, with differences under 50% off and 85% right in sign). RPBE met it. Trends between faces are barely tested. No measured case had a halogen, a precursor or a large ligand, or was on Mo or a silicide.", "That check is of clean faces. Among spectators only two values were checked, water's binding among O on Ru and CO's barrier to burning among O on Rh (with 0.44 of a layer, against the measured 0.5), and the mean absolute error was 0.18 eV (20% of the mean size) in rev-vdW-DF2, 0.33 (37%) in r²SCAN+rVV10, 0.18 (21%) in optB88-vdW and 0.27 (30%) in RPBE. These are too few for a pass.", "A lower arrangement may exist. A fragment that is no step's reactant has seldom had such a start.", "Of 161 random states and tops on covered faces, a search twice as long from another seed found one lower by over 0.1 eV for 29 (18%), by 1.12 eV at most, and only a higher one for 25. It found one for 1 of the 2 that had none.", "In 14 random cases with no spin in the narrower cells, VASP's r²SCAN+rVV10 gave the saddles' heights over their two ends within 0.008 eV of this program's on average (1.0% of their mean size), and 0.04 eV at worst."], "outcome": "The top is a saddle that was converged on DFT's forces, with a negative curvature along its mode. DFT relaxations from its two sides gave the structures before and after it. Those could stop at 0.05 eV/Å, so either may be a shelf and no true minimum.", "top_above_the_reactants_eV": {"covered": {"rev-vdW-DF2": 1.19, "r²SCAN+rVV10": 1.17, "optB88-vdW": 1.15, "RPBE": 1.34, "range": "0.19 eV, 16% of their mean size (0.04 eV without RPBE)"}, "clean": {"rev-vdW-DF2": 0.97, "r²SCAN+rVV10": 0.96, "optB88-vdW": 0.95, "RPBE": 1.04}}, "top_above_the_products_eV": {"covered": {"rev-vdW-DF2": 1.05, "r²SCAN+rVV10": 1.16, "optB88-vdW": 1.08, "RPBE": 1.01, "range": "0.15 eV, 14% of their mean size (0.11 eV without RPBE)"}, "clean": {"rev-vdW-DF2": 1.3, "r²SCAN+rVV10": 1.49, "optB88-vdW": 1.32, "RPBE": 1.22}}, "reaction_energy_eV": {"covered": {"rev-vdW-DF2": 0.15, "r²SCAN+rVV10": 0.02, "optB88-vdW": 0.08, "RPBE": 0.34, "range": "0.32 eV, 217% of their mean size (0.13 eV without RPBE)", "signs": "too near zero to tell"}, "clean": {"rev-vdW-DF2": -0.33, "r²SCAN+rVV10": -0.53, "optB88-vdW": -0.36, "RPBE": -0.17}}, "rise_of_the_top_from_the_clean_face_eV": {"rev-vdW-DF2": 0.5, "r²SCAN+rVV10": 0.54, "optB88-vdW": 0.48, "RPBE": 0.58, "range": "0.10 eV, 19% of their mean size (0.06 eV without RPBE)", "signs": "agree"}, "rates": {"about": "By transition-state theory, at kT/h over the highest in free energy of the top and the two sides, with no tunnelling, diffusion or count of equivalent paths. Where two fragments meet, a constant is per site, and is to be multiplied by both coverages. The adsorbate's atoms vibrate harmonically on a rigid slab, with imaginary modes and those under 50 cm⁻¹ raised to that, which understates the entropy of what is loosely bound. They leave out the layer's own vibrations and the entropy of its arrangements.", "°C": [200, 300, 400], "forward": {"rev-vdW-DF2_zero_point_change_to_the_top_eV": -0.05, "rev-vdW-DF2_prefactor_over_the_top_at_300_°C_per_s": "5.7e+12", "log10_rate_constant_per_s": {"rev-vdW-DF2": [0.5, 2.7, 4.2], "r²SCAN+rVV10": [0.7, 2.8, 4.3], "optB88-vdW": [0.9, 3.0, 4.5], "RPBE": [-1.1, 1.4, 3.1], "range": [2.0, 1.6, 1.4], "range_without_RPBE": [0.4, 0.3, 0.3]}}, "backward": {"rev-vdW-DF2_zero_point_change_to_the_top_eV": -0.02, "rev-vdW-DF2_prefactor_over_the_top_at_300_°C_per_s": "3.9e+12", "log10_rate_constant_per_s": {"rev-vdW-DF2": [1.6, 3.6, 4.9], "r²SCAN+rVV10": [0.5, 2.6, 4.1], "optB88-vdW": [1.3, 3.3, 4.7], "RPBE": [2.1, 3.9, 5.2], "range": [1.6, 1.3, 1.1], "range_without_RPBE": [1.1, 1.0, 0.8]}}}, "in_rev-vdW-DF2": {"apart": {"CF*": "C to 3 Ru", "C*": "C to 3 Ru", "F*": "F to 1 Ru"}, "along_the_path": {"before": {"eV_against_the_top_on_the_structures_mesh": -1.15, "parting_C1–F2_Å": 1.33, "bonded": "C to 3 Ru"}, "top": {"eV_against_the_top_on_the_structures_mesh": 0.0, "parting_C1–F2_Å": 1.83, "bonded": "C to 3 Ru; F to 1 Ru"}, "after": {"eV_against_the_top_on_the_structures_mesh": -0.82, "parting_C1–F2_Å": 3.08, "bonded": "C to 3 Ru; F to 2 Ru"}}, "at_the_top": {"bonds_to_the_slab_Å": {"C1–Ru(s)": [1.88, 1.93, 1.98], "F2–Ru(s)": [2.13]}, "bader_charge_e": -0.83, "bader_charges_e": {"C1": -0.32, "F2": -0.51}, "work_function_eV": {"the_layer_alone": 6.03, "with_it": 6.35}, "wavenumbers_cm-1": "240i 120 351 463 517 575", "to_the_nearest_spectators_Å": ["F2–C(l) 3.17", "C1–N(l) 3.19", "F2–N(l) 3.53"], "structure_Å": "C1 0.00 0.00 1.06; F2 0.10 1.48 2.14; Ru(s) -1.34 -0.78 0.00; Ru(s) 1.45 -0.81 0.08; Ru(s) 0.08 1.67 0.01; C(l) -2.37 3.36 1.48; N(l) 2.21 -2.13 1.94; N(l) 3.33 2.88 1.87"}}, "run_times": ["a search for a fragment's layers with the learned potential PET-MAD (92 atoms): 2,597 s on 16 vCPUs (AMD EPYC).", "anneals by molecular dynamics, and relaxations with a learned potential, and not DFT (72 atoms): 76 s on one shared H100.", "relaxations with a learned potential, and not DFT (72 atoms): 1 s on one shared H100.", "rev-vdW-DF2 relaxation of a slab in our DFT code, 4 runs (72 atoms): 41 to 58 s each on 16 vCPUs (AMD EPYC).", "rev-vdW-DF2 single point on a slab in our DFT code, with a search for lower electronic states, 3 runs (72 to 74 atoms): 35 to 293 s each on 16 vCPUs (AMD EPYC, Intel Xeon).", "a search for a fragment's poses with the learned potential PET-MAD (66 atoms): 80 s on 16 vCPUs (AMD EPYC).", "a search for a step's saddles with the learned potential PET-MAD, 2 runs (66 to 74 atoms): 591 to 708 s each on 16 vCPUs (AMD EPYC, Intel Xeon).", "a search for a fragment's poses among spectators with the learned potential PET-MAD (74 atoms): 345 s on 16 vCPUs (Intel Xeon).", "rev-vdW-DF2 search for a saddle and its ends in our DFT code, with the learned potential PET-MAD choosing the steps (74 atoms): 669 s on 16 vCPUs (AMD EPYC).", "r²SCAN+rVV10 single point on a slab in our DFT code, with a search for lower electronic states, 2 runs (72 to 74 atoms): 113 to 287 s each on 16 vCPUs (AMD EPYC, Intel Xeon).", "optB88-vdW single point on a slab in our DFT code, with a search for lower electronic states, 2 runs (72 to 74 atoms): 60 to 136 s each on 16 vCPUs (AMD EPYC, Intel Xeon).", "RPBE single point on a slab in our DFT code, with a search for lower electronic states, 2 runs (72 to 74 atoms): 32 to 55 s each on 16 vCPUs (AMD EPYC, Intel Xeon).", "rev-vdW-DF2 force constants of an adsorbate by finite differences in our DFT code (74 atoms): 151 s on 16 vCPUs (AMD EPYC)."]}